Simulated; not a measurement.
{"formula": "RhRuTe6", "space_group": "P-1", "property": "Bader charges", "method": {"name": "r²SCAN+rVV10, with Bader's analysis of the density", "program": "our DFT code", "known_error": "In our tests on over 100 crystals, our DFT code's and VASP's mean charges of an element differed by 0.01 e in the median, and by about 0.3 e at most, in perchlorates, where our DFT code's match a calculation with all the electrons."}, "notes": ["A Bader charge is not an oxidation state: in a salt it's usually smaller, and in an alloy it also counts how the atoms share the space.", "Our own script averages the atoms' charges, and gives any maximum of the density on a bond between two like atoms of a non-metal or metalloid to those atoms.", "Electrons between the atoms, as in an electride, count as an atom's unless the density has a maximum there.", "The values leave out spin–orbit coupling."], "structure": {"cell": {"a": 6.462, "b": 6.536, "c": 6.567, "alpha": 118.4, "beta": 119.27, "gamma": 91.1}, "sites": [["Rh", "1a", 0, 0, 0], ["Ru", "1e", 0.5, 0.5, 0], ["Te", "2i", 0.0613, 0.564, 0.8467], ["Te", "2i", 0.2304, 0.0762, 0.5049], ["Te", "2i", 0.4515, 0.2234, 0.1733]], "relaxed_in": "r²SCAN+rVV10", "starting_structure": "a calculated one from the Alexandria database"}, "values": {"mean_charges_e": {"Rh": -0.25, "Ru": -0.1, "Te": 0.06}, "mean_basin_volumes_Å3": {"Rh": 17.8, "Ru": 17.8, "Te": 27.6}}, "ground_state": {"method": "r²SCAN+rVV10", "program": "our DFT code", "energy_above_hull_meV_per_atom": 93, "magnetic_order": "none"}, "run_times": {"this_property": ["Our DFT code, r²SCAN+rVV10 single point with Bader charges (8 atoms, 8×8×8 k-mesh): 27 s on 16 vCPUs (AMD EPYC)."]}}